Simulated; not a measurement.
{"material": "amorphous Zn₀.₈Al₀.₂O₁.₁ on GaSb", "family": "amorphous insulators on silicon, germanium and other cubic channels", "design": {"channel": "GaSb", "host": "Zn", "guest": "Al", "share": 0.2, "nitrogen": 0}, "what": "one cell of amorphous Zn₀.₈Al₀.₂O₁.₁", "formula": "Al14Zn56O77", "method": "Quenched from the melt with the learned potential PET-MAD, which also gave the vibrations, and relaxed with its cell in r²SCAN (our DFT code). The gap with vibrations is from one snapshot, so its difference from the gap at rest is noisy. A gap is at Γ. It passes over one filled level for every 20 anions, and up to as many empty ones that are spread over fewer than ten atoms. The optical permittivity is from r²SCAN in VASP.", "check_against_measurements": {"summary": "This method failed its check, against internal photoemission from one group on 12 channels and photoemission from seven groups on silicon. Between channels, a change in the insulator's conduction edge over the channel's valence edge was 0.68 eV off (root mean square), where 0.5 was allowed and predicting no change gives 0.70. A change of insulator was 0.69 eV off for electrons, against 0.64, and 0.87 for holes, against 0.92. Without silica, both were about twice as far off as predicting no change. Against internal photoemission, the conduction edges of insulators other than silica lay 0.5 eV too low on silicon, on average, and 0.5 eV too high on germanium. Barriers for holes were 0.7 eV too high on average, and Al₂O₃'s and HfO₂'s on silicon 0.9 to 2.3 eV too high. Nine of the alloy channels weren't compared, SiGe among them. The channel's gap, which the barrier for electrons subtracts, is unchecked, as are the density, the permittivity and the bonds.", "properties": {}}, "caveats": ["By our own rule, a cell is partly crystallised if its cations' strongest Bragg peak is over half a perfect crystal's. Glassy ones have 0.15 to 0.4 of it, and some lie between.", "The hybrid's gaps of these glasses can miss those of real films by about 2 eV either way. Silica's is 9.9 eV against a measured 8.9 (Afanas'ev and Stesmans, 2000)."], "quench_ps": 15.3, "partly_crystallised": false, "density_g_cm3": 4.715, "optical_permittivity_zz": 3.596, "gap_ev": {"r2scan": 1.827, "hse06": 3.07, "dielectric_dependent_pbe0": 4.071, "dielectric_dependent_pbe0_with_vibrations": 3.817}, "cations": {"Al": {"anions_around": 4.0, "median_bond_angstrom": 1.758}, "Zn": {"anions_around": 3.929, "median_bond_angstrom": 1.976}}, "largest_force_left_ev_angstrom": 0.051, "structure_from_learned_potential": {"lattice_angstrom": [[12.467, 0.0, 0.0], [0.0, 12.467, 0.0], [0.0, 0.0, 12.467]], "sites_fractional": [["O", 0.246, 0.1829, 0.3777], ["O", 0.8765, 0.2391, 0.0892], ["Zn", 0.5445, 0.2873, 0.9552], ["O", 0.2212, 0.785, 0.1856], ["Zn", 0.3053, 0.8317, 0.0651], ["O", 0.1232, 0.6157, 0.0022], ["Zn", 0.7636, 0.541, 0.3667], ["Al", 0.9921, 0.2273, 0.5353], ["Zn", 0.6912, 0.9145, 0.0287], ["O", 0.4652, 0.525, 0.3659], ["Zn", 0.7086, 0.9298, 0.7322], ["O", 0.0487, 0.8011, 0.8702], ["Al", 0.4834, 0.7054, 0.9065], ["O", 0.3524, 0.3484, 0.5389], ["Zn", 0.2214, 0.5172, 0.2521], ["Al", 0.4012, 0.2568, 0.6415], ["O", 0.5483, 0.5314, 0.6881], ["O", 0.8643, 0.9033, 0.7335], ["O", 0.4366, 0.899, 0.6091], ["Zn", 0.3133, 0.4497, 0.6552], ["O", 0.5102, 0.4319, 0.9553], ["Zn", 0.1307, 0.8592, 0.7427], ["Zn", 0.5711, 0.1751, 0.4623], ["O", 0.0861, 0.5835, 0.2499], ["Zn", 0.8559, 0.2815, 0.7546], ["Zn", 0.2722, 0.0408, 0.8981], ["O", 0.5054, 0.5944, 0.1285], ["Al", 0.5408, 0.825, 0.5483], ["Al", 0.0051, 0.2975, 0.1064], ["O", 0.8694, 0.0701, 0.242], ["Zn", 0.8397, 0.6963, 0.639], ["O", 0.3916, 0.9819, 0.8204], ["Al", 0.0479, 0.661, 0.8928], ["O", 0.1106, 0.2524, 0.6047], ["O", 0.8725, 0.7854, 0.5275], ["O", 0.6503, 0.6306, 0.3116], ["Zn", 0.3841, 0.1422, 0.3255], ["Zn", 0.6079, 0.6727, 0.7177], ["Zn", 0.0009, 0.1384, 0.2784], ["O", 0.0665, 0.9957, 0.6869], ["Zn", 0.3925, 0.5141, 0.0304], ["O", 0.23, 0.9521, 0.4808], ["Zn", 0.0963, 0.8808, 0.2385], ["O", 0.5274, 0.2438, 0.1032], ["O", 0.5842, 0.1729, 0.8666], ["O", 0.9706, 0.996, 0.9328], ["O", 0.291, 0.1607, 0.0173], ["O", 0.4685, 0.0534, 0.4256], ["Zn", 0.2304, 0.2534, 0.5139], ["O", 0.9549, 0.5779, 0.6296], ["Zn", 0.8548, 0.8122, 0.139], ["O", 0.2654, 0.4936, 0.1092], ["Zn", 0.7444, 0.8711, 0.5115], ["Zn", 0.3458, 0.6632, 0.534], ["O", 0.8083, 0.8075, 0.9905], ["Al", 0.7886, 0.1103, 0.5611], ["Zn", 0.7679, 0.6773, 0.9078], ["Zn", 0.4863, 0.9355, 0.3324], ["O", 0.218, 0.9477, 0.0138], ["O", 0.7134, 0.3257, 0.719], ["Zn", 0.9696, 0.4958, 0.276], ["Zn", 0.8028, 0.3006, 0.3881], ["O", 0.6109, 0.8652, 0.4273], ["O", 0.9155, 0.6123, 0.9043], ["O", 0.6081, 0.4236, 0.2183], ["O", 0.3867, 0.351, 0.7469], ["Zn", 0.7606, 0.3859, 0.1596], ["O", 0.2037, 0.3784, 0.9358], ["O", 0.6953, 0.0658, 0.6561], ["Zn", 0.9396, 0.7382, 0.3913], ["Zn", 0.525, 0.0288, 0.8572], ["O", 0.0955, 0.7885, 0.599], ["Al", 0.1538, 0.4762, 0.0202], ["O", 0.9205, 0.3959, 0.8294], ["O", 0.762, 0.6346, 0.7492], ["O", 0.4357, 0.7901, 0.0079], ["Al", 0.3962, 0.8632, 0.7418], ["O", 0.2522, 0.7294, 0.4349], ["O", 0.4931, 0.2614, 0.3379], ["Zn", 0.3601, 0.0188, 0.5419], ["Zn", 0.2252, 0.0578, 0.1323], ["Zn", 0.1609, 0.1273, 0.6884], ["Zn", 0.3162, 0.7634, 0.3043], ["Al", 0.1927, 0.2414, 0.944], ["O", 0.7263, 0.1923, 0.4632], ["O", 0.0218, 0.431, 0.0674], ["Zn", 0.9419, 0.0477, 0.7687], ["O", 0.0207, 0.134, 0.433], ["O", 0.0417, 0.2845, 0.2406], ["O", 0.1846, 0.1508, 0.8362], ["O", 0.7107, 0.2382, 0.2316], ["Al", 0.7885, 0.1464, 0.1565], ["Zn", 0.4163, 0.1499, 0.1014], ["O", 0.9298, 0.3416, 0.4791], ["O", 0.8375, 0.4184, 0.2885], ["O", 0.8423, 0.9928, 0.4982], ["Zn", 0.101, 0.6862, 0.1377], ["O", 0.6141, 0.6555, 0.9294], ["O", 0.8346, 0.8205, 0.2943], ["O", 0.8551, 0.1541, 0.846], ["O", 0.0788, 0.2107, 0.025], ["Zn", 0.271, 0.6463, 0.7946], ["Zn", 0.8986, 0.8644, 0.8796], ["Zn", 0.071, 0.9008, 0.9984], ["O", 0.452, 0.8083, 0.2642], ["Zn", 0.5667, 0.574, 0.4779], ["O", 0.6958, 0.4957, 0.5014], ["Zn", 0.6205, 0.5284, 0.0214], ["Zn", 0.8932, 0.5267, 0.7636], ["Zn", 0.6745, 0.7845, 0.2996], ["O", 0.3887, 0.5976, 0.886], ["O", 0.658, 0.9592, 0.8782], ["Zn", 0.6641, 0.4388, 0.64], ["Zn", 0.96, 0.9015, 0.599], ["Zn", 0.174, 0.2977, 0.3032], ["Zn", 0.8607, 0.9657, 0.348], ["O", 0.0555, 0.8424, 0.3833], ["O", 0.6547, 0.8325, 0.1531], ["O", 0.4918, 0.6953, 0.5316], ["Zn", 0.1521, 0.0552, 0.4023], ["Zn", 0.6312, 0.198, 0.7123], ["Zn", 0.4746, 0.4705, 0.8078], ["Zn", 0.9513, 0.1417, 0.9697], ["O", 0.7266, 0.0665, 0.0613], ["O", 0.3116, 0.1457, 0.6213], ["Zn", 0.1017, 0.6359, 0.6411], ["O", 0.6546, 0.8153, 0.6344], ["Zn", 0.9287, 0.4857, 0.5141], ["O", 0.3719, 0.0477, 0.203], ["Al", 0.55, 0.5457, 0.2543], ["O", 0.2575, 0.4106, 0.3474], ["O", 0.1223, 0.6064, 0.7897], ["Zn", 0.7264, 0.1067, 0.9127], ["O", 0.5264, 0.2186, 0.6027], ["Al", 0.5779, 0.2878, 0.2264], ["O", 0.494, 0.77, 0.7826], ["Zn", 0.5235, 0.755, 0.1327], ["O", 0.8973, 0.1744, 0.6278], ["Al", 0.1608, 0.8287, 0.4789], ["O", 0.9101, 0.5884, 0.3961], ["O", 0.2725, 0.8011, 0.7585], ["O", 0.2615, 0.5856, 0.6321], ["Zn", 0.8975, 0.4607, 0.9676], ["O", 0.7607, 0.4715, 0.037], ["O", 0.0113, 0.8181, 0.1213], ["O", 0.1197, 0.0346, 0.2415], ["Zn", 0.4034, 0.3876, 0.3943]]}, "structure_after_r2scan": {"lattice_angstrom": [[12.457, 0.144, 0.415], [0.144, 12.209, -0.398], [0.415, -0.398, 12.234]], "sites_fractional": [["O", 0.2521, 0.1956, 0.3676], ["O", 0.8743, 0.238, 0.1083], ["Zn", 0.5318, 0.2939, 0.971], ["O", 0.2288, 0.8151, 0.1848], ["Zn", 0.3239, 0.8989, 0.0871], ["O", 0.0954, 0.618, 0.9969], ["Zn", 0.7586, 0.5321, 0.3715], ["Al", 0.9849, 0.2265, 0.5489], ["Zn", 0.6842, 0.9126, 0.0454], ["O", 0.4598, 0.5266, 0.3811], ["Zn", 0.7074, 0.9262, 0.7406], ["O", 0.0448, 0.7907, 0.8548], ["Al", 0.4795, 0.7171, 0.9113], ["O", 0.345, 0.3468, 0.5382], ["Zn", 0.2051, 0.5766, 0.2953], ["Al", 0.3846, 0.2553, 0.6408], ["O", 0.5276, 0.5177, 0.6753], ["O", 0.8636, 0.9038, 0.7387], ["O", 0.4308, 0.8902, 0.5959], ["Zn", 0.3587, 0.4727, 0.6437], ["O", 0.4917, 0.4391, 0.966], ["Zn", 0.1285, 0.866, 0.7362], ["Zn", 0.5695, 0.1664, 0.4648], ["O", 0.0618, 0.6319, 0.261], ["Zn", 0.8416, 0.2793, 0.7668], ["Zn", 0.272, 0.0522, 0.8854], ["O", 0.4985, 0.5983, 0.14], ["Al", 0.5491, 0.8213, 0.5365], ["Al", 0.9979, 0.3016, 0.1295], ["O", 0.8733, 0.0697, 0.2628], ["Zn", 0.8689, 0.6425, 0.6305], ["O", 0.396, 0.9924, 0.8063], ["Al", 0.0386, 0.6495, 0.8762], ["O", 0.0926, 0.2861, 0.6207], ["O", 0.8884, 0.7578, 0.5346], ["O", 0.6595, 0.6198, 0.3004], ["Zn", 0.3905, 0.1274, 0.3156], ["Zn", 0.5918, 0.6742, 0.6935], ["Zn", 0.9941, 0.147, 0.3113], ["O", 0.0663, 0.0003, 0.6829], ["Zn", 0.3752, 0.5384, 0.0457], ["O", 0.2489, 0.9313, 0.4405], ["Zn", 0.0906, 0.8969, 0.2358], ["O", 0.5251, 0.2281, 0.1091], ["O", 0.5791, 0.1739, 0.8769], ["O", 0.9767, 0.9971, 0.9281], ["O", 0.2897, 0.1808, 0.0199], ["O", 0.4762, 0.0464, 0.4125], ["Zn", 0.2161, 0.2613, 0.5148], ["O", 0.0012, 0.5418, 0.6117], ["Zn", 0.8751, 0.8043, 0.1239], ["O", 0.241, 0.5465, 0.1301], ["Zn", 0.7607, 0.8425, 0.5205], ["Zn", 0.3706, 0.6542, 0.4774], ["O", 0.8009, 0.8005, 0.993], ["Al", 0.7835, 0.0991, 0.5706], ["Zn", 0.7581, 0.6688, 0.8793], ["Zn", 0.537, 0.9287, 0.3149], ["O", 0.2155, 0.9674, 0.0027], ["O", 0.7028, 0.3364, 0.7435], ["Zn", 0.9629, 0.5092, 0.2521], ["Zn", 0.7736, 0.3058, 0.4024], ["O", 0.6372, 0.8621, 0.4273], ["O", 0.9039, 0.6107, 0.8728], ["O", 0.5998, 0.4181, 0.212], ["O", 0.3729, 0.358, 0.7488], ["Zn", 0.7577, 0.3936, 0.1517], ["O", 0.2016, 0.395, 0.9535], ["O", 0.6911, 0.0659, 0.6752], ["Zn", 0.9569, 0.7212, 0.375], ["Zn", 0.5256, 0.0264, 0.858], ["O", 0.106, 0.7854, 0.5904], ["Al", 0.1404, 0.493, 0.0433], ["O", 0.9537, 0.3705, 0.8212], ["O", 0.7399, 0.6088, 0.7117], ["O", 0.4425, 0.808, 0.0242], ["Al", 0.3925, 0.8632, 0.7341], ["O", 0.2441, 0.7043, 0.4037], ["O", 0.4827, 0.2593, 0.3429], ["Zn", 0.3645, 0.0117, 0.5291], ["Zn", 0.1747, 0.0983, 0.1052], ["Zn", 0.1494, 0.1339, 0.6879], ["Zn", 0.3147, 0.8204, 0.3066], ["Al", 0.1931, 0.2568, 0.9476], ["O", 0.7211, 0.1787, 0.4779], ["O", 0.0201, 0.4392, 0.1068], ["Zn", 0.9319, 0.0502, 0.7699], ["O", 0.0453, 0.1277, 0.4555], ["O", 0.0441, 0.2822, 0.257], ["O", 0.1914, 0.1688, 0.8306], ["O", 0.7004, 0.23, 0.2583], ["Al", 0.7912, 0.1413, 0.1793], ["Zn", 0.4092, 0.1376, 0.0955], ["O", 0.9139, 0.3196, 0.4767], ["O", 0.8366, 0.4123, 0.2758], ["O", 0.8483, 0.9769, 0.5069], ["Zn", 0.1281, 0.7026, 0.131], ["O", 0.6082, 0.6552, 0.9231], ["O", 0.8476, 0.8036, 0.2815], ["O", 0.8444, 0.1591, 0.8638], ["O", 0.0784, 0.214, 0.0331], ["Zn", 0.2745, 0.6515, 0.7885], ["Zn", 0.8956, 0.8647, 0.8839], ["Zn", 0.0824, 0.8977, 0.9795], ["O", 0.4588, 0.7908, 0.3108], ["Zn", 0.5595, 0.5313, 0.5043], ["O", 0.6935, 0.4488, 0.492], ["Zn", 0.6103, 0.5323, 0.0189], ["Zn", 0.0503, 0.4372, 0.7223], ["Zn", 0.6929, 0.7697, 0.2926], ["O", 0.3807, 0.6112, 0.8946], ["O", 0.6518, 0.9544, 0.895], ["Zn", 0.6878, 0.4572, 0.6599], ["Zn", 0.9606, 0.8904, 0.5965], ["Zn", 0.1768, 0.3154, 0.3023], ["Zn", 0.8734, 0.949, 0.3513], ["O", 0.0492, 0.8545, 0.3851], ["O", 0.627, 0.861, 0.1836], ["O", 0.5124, 0.6845, 0.5324], ["Zn", 0.1745, 0.0559, 0.3873], ["Zn", 0.6178, 0.2086, 0.7193], ["Zn", 0.4621, 0.4682, 0.8181], ["Zn", 0.9423, 0.1431, 0.9795], ["O", 0.7381, 0.0611, 0.076], ["O", 0.2935, 0.145, 0.6054], ["Zn", 0.1327, 0.6305, 0.6192], ["O", 0.6485, 0.8193, 0.6362], ["Zn", 0.9495, 0.4639, 0.4877], ["O", 0.3808, 0.023, 0.1865], ["Al", 0.5463, 0.5474, 0.2614], ["O", 0.2451, 0.4389, 0.349], ["O", 0.1297, 0.5793, 0.775], ["Zn", 0.7136, 0.1079, 0.9313], ["O", 0.5121, 0.2029, 0.6132], ["Al", 0.5738, 0.2811, 0.2316], ["O", 0.4855, 0.7721, 0.7832], ["Zn", 0.5057, 0.7604, 0.154], ["O", 0.8901, 0.1672, 0.6382], ["Al", 0.1597, 0.819, 0.4617], ["O", 0.9026, 0.5751, 0.4013], ["O", 0.2668, 0.8093, 0.7653], ["O", 0.2905, 0.604, 0.6135], ["Zn", 0.8694, 0.4645, 0.9199], ["O", 0.7487, 0.4613, 0.0187], ["O", 0.0241, 0.8311, 0.1103], ["O", 0.1174, 0.0503, 0.2388], ["Zn", 0.385, 0.3861, 0.3881]]}, "run_times": ["r²SCAN and HSE06 on the channel's crystal in our DFT code (8 atoms): 64 s on 16 vCPUs (AMD EPYC).", "melt, quench and vibrations of the glass with PET-MAD, 6 runs (147 atoms): 2,968 to 3,508 s each on 4 vCPUs (AMD EPYC, Intel Xeon).", "r²SCAN relaxation of the glass in our DFT code, 6 runs (147 atoms): 330 to 1,006 s each on 16 vCPUs (Intel Xeon).", "levels of the glass in our DFT code, once with HSE06 and twice with dielectric-dependent PBE0, 6 runs (147 atoms): 983 to 1,627 s each on 16 vCPUs (Intel Xeon).", "melt and quench of the insulator on the channel with PET-MAD, 10 runs (310 atoms): 1,059 to 1,862 s each on 16 vCPUs (AMD EPYC, Intel Xeon).", "r²SCAN relaxation of the stack in our DFT code, 10 runs (310 atoms): 411 to 1,276 s each on 16 vCPUs (AMD EPYC, Intel Xeon)."]}